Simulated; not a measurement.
{"formula": "C24H23BrO3", "space_group": "P1", "property": "band gap", "method": {"name": "HSE06, without phonons or spin–orbit coupling, but for the values that name the coupling", "program": "dft", "known_error": ""}, "notes": ["Coordinates of k are in the reciprocal axes of the conventional cell."], "structure": {"cell": {"a": 5.729, "b": 8.743, "c": 10.015, "alpha": 94.52, "beta": 98.27, "gamma": 100.32}, "sites": [["C", "1a", 0, 0, 0], ["C", "1a", 0.0087, 0.2859, 0.0339], ["C", "1a", 0.0257, 0.4142, 0.9404], ["C", "1a", 0.0922, 0.873, 0.9541], ["C", "1a", 0.1105, 0.151, 0.9823], ["C", "1a", 0.1568, 0.1125, 0.5477], ["C", "1a", 0.1598, 0.9767, 0.4709], ["C", "1a", 0.2935, 0.8955, 0.8901], ["C", "1a", 0.3143, 0.1738, 0.9194], ["C", "1a", 0.4047, 0.046, 0.8729], ["C", "1a", 0.5549, 0.5913, 0.5024], ["C", "1a", 0.565, 0.9139, 0.2467], ["C", "1a", 0.5636, 0.7735, 0.1739], ["C", "1a", 0.5857, 0.6866, 0.6401], ["C", "1a", 0.6083, 0.5808, 0.7536], ["C", "1a", 0.7628, 0.5051, 0.4947], ["C", "1a", 0.7642, 0.1255, 0.4273], ["C", "1a", 0.7628, 0.9841, 0.3474], ["C", "1a", 0.7623, 0.699, 0.195], ["C", "1a", 0.7811, 0.3988, 0.6076], ["C", "1a", 0.815, 0.4961, 0.7434], ["C", "1a", 0.9588, 0.1886, 0.5258], ["C", "1a", 0.96, 0.7662, 0.2893], ["C", "1a", 0.9639, 0.9079, 0.3686], ["H", "1a", 0.0105, 0.7562, 0.9712], ["H", "1a", 0.1145, 0.7101, 0.3055], ["H", "1a", 0.3024, 0.1635, 0.6288], ["H", "1a", 0.3134, 0.9199, 0.4882], ["H", "1a", 0.3651, 0.7952, 0.8567], ["H", "1a", 0.4023, 0.2912, 0.9071], ["H", "1a", 0.385, 0.506, 0.488], ["H", "1a", 0.4119, 0.9714, 0.2289], ["H", "1a", 0.4087, 0.718, 0.1002], ["H", "1a", 0.4323, 0.744, 0.6464], ["H", "1a", 0.4414, 0.4944, 0.7455], ["H", "1a", 0.5433, 0.6659, 0.4202], ["H", "1a", 0.5629, 0.0641, 0.8237], ["H", "1a", 0.6101, 0.181, 0.4074], ["H", "1a", 0.6172, 0.3092, 0.5976], ["H", "1a", 0.6368, 0.6463, 0.854], ["H", "1a", 0.7437, 0.4377, 0.3959], ["H", "1a", 0.7462, 0.7796, 0.6525], ["H", "1a", 0.7565, 0.5874, 0.1375], ["H", "1a", 0.8234, 0.2477, 0.0484], ["H", "1a", 0.8442, 0.9823, 0.0511], ["H", "1a", 0.9325, 0.5897, 0.5069], ["H", "1a", 0.9871, 0.5778, 0.7588], ["O", "1a", 0.1982, 0.5171, 0.9435], ["O", "1a", 0.8231, 0.392, 0.8501], ["O", "1a", 0.9832, 0.3234, 0.6091], ["Br", "1a", 0.1821, 0.374, 0.2174]], "relaxed_in": "r²SCAN+rVV10", "starting_structure": "a measured one from the Crystallography Open Database"}, "values": {"band_gap_eV": 3.63, "gap_type": "indirect", "valence_top_at": "zone-boundary point k = (−0.5, 0.5, 0.5)", "conduction_bottom_at": "zone-boundary point k = (0, 0.5, 0)", "least_direct_gap_eV": 3.74, "least_direct_gap_at": "zone-boundary point k = (0, 0.5, 0)", "band_gap_with_spin_orbit_eV": 3.64}, "ground_state": {"method": "r²SCAN+rVV10", "program": "dft", "energy_above_hull_meV_per_atom": 169, "band_gap_eV": 2.86, "magnetic_order": "none"}, "notes_on_the_results": {"notes": ["The gap with spin–orbit coupling is HSE06's, plus the 0.01 eV that the coupling adds to the gap in r²SCAN on this structure.", "The remaining notes are on the crystal's structure and ground state.", "Its volume ends 6% smaller than in the measured structure from which it began. The calculation leaves out thermal and zero-point expansion."]}, "run_times": {"this_property": ["HSE06 single point with band energies (51 atoms, 20 k-points, bands at 7 k-points): 31 s on 32 vCPUs (AMD EPYC).", "r²SCAN single point, 2 runs (51 atoms): 8 s (20 k-points) and 25 s (84 k-points) on 16 vCPUs (AMD EPYC).", "r²SCAN single point with band energies, 3 runs (51 atoms, 20 k-points): from 16 s (bands at 15 k-points) to 33 s (bands at 85 k-points) on 16 vCPUs (AMD EPYC), summing to 70 s.", "r²SCAN+SOC single point with band energies (51 atoms, 20 k-points, with a search for the band edges over many further k-points): 1.8 min on 16 vCPUs (AMD EPYC).", "Together these used 73 vCPU-minutes.", "Of these, the runs added for a study of the band edges with spin–orbit coupling (methods run: r²SCAN, r²SCAN+SOC) used 57 vCPU-minutes.", "A calculation may also rest on runs that weren't added for it."]}}